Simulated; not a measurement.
{"formula": "Cu2CdGeSe2S2", "space_group": "C2", "property": "point defect", "of": {"defect": "N on Se's site"}, "method": {"name": "r²SCAN supercell at one k-point, searched from several starting structures in PBEsol, corrected for its size, and set against HSE06's band edges", "program": "VASP 6.6.1, with our DFT code for the band edges and the permittivity, and pydefect 0.10.1 for the correction", "known_error": "Twenty-four acceptors' levels were 0.26 eV from measured ones on average, and mostly too deep; formation energies were 0.5 eV off for Schottky and Frenkel pairs, nearly all in halides, and a like calculation of neutral oxygen vacancies was 0.8 eV off."}, "notes": ["Charges from +1 to −1 were calculated, in a supercell of 48 atoms whose images lie 10.4 Å apart. There, at one mean-value k-point, away from Γ, VASP relaxed eight defect structures with PBEsol, and then, with r²SCAN, the best at each charge that the defect held. A relaxation stops, often at its first step in the second functional, once it is predicted to gain under 4 meV more in the first or 8 meV in the second, and that gain is counted. One that runs out of steps may have up to 50 meV left. The size correction (after Kumagai and Oba) uses a static permittivity of 11.2 to 11.5 by axis, from our DFT code's perturbation theory with r²SCAN. That functional gives this crystal a direct gap of only 0.44 eV, so the permittivity is a rough one, from a coarse k-mesh that avoids the points of high symmetry.", "N₂ is taken as no richer than at 1000 K and 1 bar, and all else is at 0 K.", "Only the nearest neighbours are listed, so longer bonds may be left out.", "The remaining notes are on the crystal's structure and ground state.", "r²SCAN puts Cu's and Ag's filled d levels too high, so such a compound's gap is typically 0.6 to 1.1 eV too narrow, and can close."], "values": {"host_band_gap_eV": 1.2, "stable_charges": [0, -1], "transition_levels": [{"charges": "0/-1", "above_valence_band_eV": 0.05, "below_conduction_band_eV": 1.15, "kind": "shallow acceptor"}], "formation_energy_with_fermi_level_at_valence_band_top_eV": {"0": 3.3, "-1": 3.35}, "formation_energy_with_fermi_level_in_mid_gap_eV": 2.75, "growth_for_these_energies": {"favours_the_defect": "most", "chemical_potentials_from_elements_at_0_K_eV": {"N": -1.03, "Se": -0.48}, "in_equilibrium_with": ["the phases into which the crystal would decompose, in its place", "elemental Ge", "N₂ gas at 1000 K and 1 bar", "solid GeSe₂ from the Materials Project"]}}, "structure": {"cell": {"a": 12.092, "b": 5.626, "c": 5.64, "beta": 117.02}, "sites": [["Cu", "4c", 0.2505, 0, 0.2798], ["Cd", "2a", 0, 0.4955, 0], ["Ge", "2b", 0, 0.015, 0.5], ["Se", "4c", 0.1381, 0.7775, 0.8663], ["S", "4c", 0.1313, 0.2344, 0.4021]], "relaxed_in": "r²SCAN", "starting_structure": "a calculated one from the Open Quantum Materials Database"}, "ground_state": {"method": "r²SCAN", "program": "our DFT code", "energy_above_hull_meV_per_atom": 12, "magnetic_order": "none"}, "notes_on_the_results": {"notes": ["Aligned by the mean electrostatic potential, HSE06's valence-band top lies 0.59 eV below r²SCAN's, and its conduction-band bottom 0.15 eV above r²SCAN's, whose gap is 0.46 eV with the supercell's settings. Unless it is said below, a deep level stays put while those edges move, so its depth changes by that edge's shift.", "The level (0/−1) is shallow: no deeper state of its hole was found by a search that began in PBEsol, and a hydrogen-like model with a calculated band mass of 0.5 free-electron masses binds it by roughly 0.052 eV.", "At a charge of −1, it has 1 Ge at 1.84 Å, 2 Cu at 1.98 Å and 1 Cd at 2.23 Å, where Se had 1 Ge at 2.39 Å, 2 Cu at 2.44 Å and 1 Cd at 2.65 Å.", "These energies put the crystal 12 meV per atom above its competing phases of other formulas, which is within the functional's error, so it is taken as level with them, which narrows the chemical potentials' range or fixes them."]}, "run_times": {"this_property": ["Our DFT code, r²SCAN single point (8 atoms, 60 k-points): 11 s on 4 vCPUs (Intel Xeon 6975P-C).", "Our DFT code, HSE06 single point with band energies (8 atoms, 5×5×5 k-mesh, bands at 2 k-points): 2.0 min on 16 vCPUs (AMD EPYC).", "Our DFT code, r²SCAN single point with band energies (8 atoms, 5×5×5 k-mesh, bands at 4 k-points): 14 s on 4 vCPUs (AMD EPYC).", "Our DFT code, r²SCAN DFPT permittivity and Born charges with their ground state (8 atoms, 48 k-points): 1.8 min on 16 vCPUs (AMD EPYC).", "Our DFT code, r²SCAN DFPT Γ-point phonons with their ground state (8 atoms, 48 k-points): 12 min on 16 vCPUs (AMD EPYC).", "pydefect, finite-size charge corrections, 7 runs: 2 s each on 4 vCPUs (Intel Xeon), summing to 14 s.", "Its runs, timed or not, include those on the perfect crystal, and any on an element, but not those behind its hull of competing phases."]}}